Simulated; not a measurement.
{"material": "YGa₆ on GaAs(001)", "family": "metallic compounds on III–V and II–VI semiconductors", "design": {"semiconductor": "GaAs", "face": "(001)", "contact": "YGa6"}, "name": "YGa₆ on GaAs(001)", "semiconductor": "GaAs", "semiconductor_face": "(001)", "contact": "YGa6", "contact_structure": "relaxed from COD 1523759", "contact_space_group": "P4/nbm", "spin": "none, so any magnetic order is left out", "terminating_element": null, "segregated_element": null, "method": "Periodic cells of alternating semiconductor and contact, each with two interfaces and its own orientation of the contact, which takes the strain. The learned potential PET-MAD chose each cell's endings and arrangement. Our DFT code then relaxed all but the semiconductor's middle in r²SCAN (PAW, 480 eV). A barrier joins r²SCAN's Fermi level to the bulk's HSE06 band edges through the electrostatic potential in that middle, with spin–orbit coupling in the valence edge. It and the interface energy are means of the cell's two interfaces. The interface energy is against the bulk semiconductor and the strained contact, whose strain energy is the learned potential's, at the chemical potentials given, which are in the middle of any range that is left free, and against the pure element for any added atoms. That with no reservoir has each cell at the potentials that favour it least, of those that the two crystals allow. A relaxation has settled once its forces are under 0.12 eV/Å and the next step promises under 0.03 eV, or once they are under 0.35 eV/Å and two steps have gained under 0.03 eV.", "check_against_measurements": {"summary": "This method failed its comparison with measurements on such contacts. Against 47 published barriers of cleanly laid contacts on III–V crystals, nearly all pure metals and two on an antimony-covered face, it was 0.30 eV off (root mean square), and 0.19 eV too low on average. The difference between two contacts on one crystal was 0.22 eV off, which is worse than the 0.17 eV of predicting none, though the difference between two semiconductors under one metal did beat that. These compounds, the ordered alloys and interface energies are unchecked. So these values are this method's, and aren't known to be a real contact's.", "properties": {}}, "notes": ["arsenic's chemical potential is against its layers as r²SCAN relaxed them, which lie much further apart than in grey arsenic", "every interface is clean and at 0 K; the search lets the outer 3 to 4 Å of each crystal mix, which for a reactive metal can take up most or all of the contact, as that may be only 11 Å thick", "the search is short and can miss the lowest arrangement, and the barriers have no image lowering or band bending", "the k-mesh is shifted to leave out the zone's centre, so states at a band's very edge aren't sampled; a negative barrier means that the Fermi level lies in the band, and its size is rough", "VASP supplied the band edges' small steps from the k-mesh to the true extrema, and the spin–orbit shift"], "caution": "Some of these results are doubtful; see the notes after them.", "electron_barrier_eV": 0.24, "hole_barrier_eV": 0.98, "hse06_band_gap_eV": 1.23, "interface_energy_J_per_m2": 0.27, "interface_energy_with_no_reservoir_J_per_m2": 1.13, "values_are": "means over the cells", "cells_without_a_result": 0, "barrier_standard_error_eV": 0.12, "barrier_standard_error_is": "from the difference between a cell's two interfaces", "chemical_potentials_against_the_elements_eV": {"Ga": -0.2, "As": -0.7, "Y": -1.23}, "cells": [{"contact_face": "(001)", "contact_strains_percent": [-4.4, -4.4], "area_angstrom2": 64.3, "formula": "As32Ga79Y15", "electron_barrier_eV": 0.44, "hole_barrier_eV": 0.79, "interface_energy_J_per_m2": 0.15, "rough_electron_barriers_at_the_semiconductors_upper_and_lower_faces_from_the_field_in_its_middle_eV": [0.89, -0.02], "k_mesh": [4, 4, 1], "largest_force_eV_per_angstrom": 0.106, "relaxation_settled": true, "thickest_mixed_layer_angstrom": 2.3, "contact_atoms": 63, "contact_atoms_over_3.6_angstrom_from_the_semiconductors": 46, "structure_from_the_learned_potential": {"lattice_angstrom": [[8.019, 0.0, 0.0], [0.0, 8.019, 0.0], [2.171, -4.239, 40.392]], "species": ["Ga", "Ga", "Ga", "Ga", "Ga", "Ga", "Ga", "Ga", "Ga", "Ga", "Ga", "Ga", "Y", "Y", "Y", "Y", "Ga", "Ga", "Ga", "Y", "Y", "As", "As", "As", "As", "Ga", "Ga", "Ga", "Ga", "As", "As", "As", "As", "Ga", "Ga", "Ga", "Ga", "As", "As", "As", "As", "Ga", "Ga", "Ga", "Ga", "As", "As", "As", "As", "Ga", "Ga", "Ga", "Ga", "As", "As", "As", "As", "Ga", "Ga", "Ga", "Ga", "As", "As", "As", "As", "Ga", "Ga", "Ga", "Ga", "As", "As", "As", "As", "Y", "Ga", "Ga", "Ga", "Ga", "As", "As", "As", "As", "Y", "Y", "Y", "Y", "Ga", "Ga", "Ga", "Ga", "Ga", "Ga", "Ga", "Ga", "Ga", "Ga", "Ga", "Ga", "Ga", "Ga", "Ga", "Ga", "Ga", "Ga", "Ga", "Ga", "Ga", "Ga", "Ga", "Ga", "Y", "Y", "Y", "Y", "Ga", "Ga", "Ga", "Ga", "Ga", "Ga", "Ga", "Ga", "Ga", "Ga", "Ga", "Ga"], "cartesian_positions_angstrom": [[3.938, 4.043, -14.284], [3.945, 7.99, -14.293], [6.062, 2.064, -14.25], [1.988, 6.047, -14.222], [1.923, 2.055, -14.264], [6.012, 6.069, -14.241], [7.967, 0.014, -14.192], [7.961, 4.003, -14.205], [4.004, 1.991, -12.746], [8.02, 5.998, -12.52], [4.024, 6.005, -12.529], [8.028, 1.99, -12.371], [5.969, 0.006, -11.838], [5.964, 3.99, -11.838], [2.051, 8.02, -11.837], [2.057, 3.995, -11.84], [4.027, 1.966, -10.166], [6.853, 6.006, -9.813], [1.176, 5.999, -9.813], [4.015, 6.021, -9.518], [8.018, 2.001, -9.467], [2.032, 0.095, -8.652], [5.975, 3.892, -8.664], [2.052, 3.886, -8.668], [5.992, 0.094, -8.651], [8.025, 4.107, -7.137], [8.022, 7.925, -7.109], [4.01, 0.084, -7.098], [4.011, 3.923, -7.097], [4.01, 6.012, -5.739], [4.01, 2.002, -5.642], [8.02, 6.007, -5.654], [8.021, 2.009, -5.728], [6.015, 2.005, -4.253], [6.015, 6.015, -4.253], [2.005, 2.005, -4.253], [2.005, 6.015, -4.253], [6.015, 4.01, -2.835], [6.015, 0.0, -2.835], [2.005, 4.01, -2.835], [2.005, 0.0, -2.835], [0.0, 0.0, -1.418], [0.0, 4.01, -1.418], [4.01, 0.0, -1.418], [4.01, 4.01, -1.418], [0.0, 2.005, 0.0], [0.0, 6.015, 0.0], [4.01, 2.005, 0.0], [4.01, 6.015, 0.0], [2.005, 6.015, 1.418], [2.005, 2.005, 1.418], [6.015, 6.015, 1.418], [6.015, 2.005, 1.418], [2.005, 0.0, 2.835], [2.005, 4.01, 2.835], [6.015, 0.0, 2.835], [6.015, 4.01, 2.835], [4.01, 4.01, 4.253], [4.01, 0.0, 4.253], [8.019, 4.01, 4.253], [8.019, 0.0, 4.253], [4.006, 6.014, 5.69], [4.008, 2.004, 5.655], [8.019, 6.015, 5.683], [8.021, 2.004, 5.669], [5.989, 2.007, 7.074], [2.029, 2.008, 7.077], [6.025, 6.019, 7.118], [1.989, 6.017, 7.122], [2.021, 0.02, 8.568], [6.004, 3.994, 8.561], [5.996, 0.021, 8.564], [2.017, 3.994, 8.562], [8.013, 2.011, 9.798], [-0.0, 7.228, 10.007], [-0.003, 4.809, 10.035], [4.011, 3.985, 10.126], [4.004, 0.047, 10.153], [1.997, 1.994, 12.052], [6.023, 2.023, 12.066], [2.062, 6.046, 12.146], [5.956, 5.994, 12.146], [-0.034, 7.967, 13.024], [0.023, 4.094, 13.047], [3.978, 3.998, 13.035], [4.03, 0.051, 13.074], [1.815, 1.953, 14.479], [6.203, 2.107, 14.493], [2.142, 6.121, 14.552], [5.868, 5.958, 14.551], [4.025, 2.308, 15.736], [0.011, 6.322, 15.826], [1.63, 4.006, 15.83], [5.641, 8.036, 15.842], [2.71, 8.032, 16.001], [6.73, 4.001, 16.001], [0.038, 1.093, 16.045], [4.037, 5.121, 16.051], [4.034, 2.7, 18.194], [0.035, 6.695, 18.26], [1.261, 3.917, 18.252], [5.286, 7.939, 18.266], [0.069, 1.552, 18.474], [4.08, 5.579, 18.473], [2.423, 7.904, 18.458], [6.428, 3.885, 18.456], [5.979, 1.749, 19.811], [1.977, 5.749, 19.807], [2.232, 1.981, 19.809], [6.229, 5.983, 19.817], [0.053, 3.766, 21.063], [4.061, 7.783, 21.068], [0.194, 7.922, 21.063], [4.195, 3.912, 21.055], [6.069, 1.725, 22.252], [2.059, 5.746, 22.246], [2.235, 1.902, 22.255], [6.246, 5.914, 22.258], [2.866, 3.782, 23.822], [6.924, 7.789, 23.793], [0.17, 2.2, 23.686], [4.172, 6.2, 23.668], [4.2, 1.078, 23.814], [0.199, 5.077, 23.8], [1.776, 7.804, 23.696], [5.772, 3.794, 23.656]]}, "structure_relaxed_in_r2scan": {"lattice_angstrom": [[8.019, 0.0, 0.0], [0.0, 8.019, 0.0], [2.134, -4.246, 40.536]], "species": ["Ga", "Ga", "Ga", "Ga", "Ga", "Ga", "Ga", "Ga", "Ga", "Ga", "Ga", "Ga", "Y", "Y", "Y", "Y", "Ga", "Ga", "Ga", "Y", "Y", "As", "As", "As", "As", "Ga", "Ga", "Ga", "Ga", "As", "As", "As", "As", "Ga", "Ga", "Ga", "Ga", "As", "As", "As", "As", "Ga", "Ga", "Ga", "Ga", "As", "As", "As", "As", "Ga", "Ga", "Ga", "Ga", "As", "As", "As", "As", "Ga", "Ga", "Ga", "Ga", "As", "As", "As", "As", "Ga", "Ga", "Ga", "Ga", "As", "As", "As", "As", "Y", "Ga", "Ga", "Ga", "Ga", "As", "As", "As", "As", "Y", "Y", "Y", "Y", "Ga", "Ga", "Ga", "Ga", "Ga", "Ga", "Ga", "Ga", "Ga", "Ga", "Ga", "Ga", "Ga", "Ga", "Ga", "Ga", "Ga", "Ga", "Ga", "Ga", "Ga", "Ga", "Ga", "Ga", "Y", "Y", "Y", "Y", "Ga", "Ga", "Ga", "Ga", "Ga", "Ga", "Ga", "Ga", "Ga", "Ga", "Ga", "Ga"], "cartesian_positions_angstrom": [[3.937, 4.066, -14.345], [3.904, 7.973, -14.361], [6.083, 2.047, -14.287], [1.958, 6.054, -14.265], [1.894, 2.118, -14.318], [6.019, 6.125, -14.291], [7.99, 0.024, -14.229], [7.905, 4.019, -14.257], [3.985, 1.983, -12.859], [8.007, 5.996, -12.559], [4.028, 6.004, -12.608], [8.033, 1.986, -12.401], [5.951, 0.016, -11.786], [5.948, 3.984, -11.789], [2.056, 8.009, -11.793], [2.058, 3.998, -11.8], [4.114, 2.019, -10.333], [6.86, 6.006, -9.78], [1.186, 5.999, -9.752], [4.02, 5.994, -9.494], [7.98, 1.997, -9.437], [2.03, 0.124, -8.666], [6.004, 3.899, -8.626], [2.029, 3.863, -8.664], [5.994, 0.102, -8.637], [8.034, 4.098, -7.092], [8.03, 7.93, -7.095], [4.002, 0.079, -7.104], [4.007, 3.916, -7.099], [4.007, 6.009, -5.74], [4.009, 1.998, -5.637], [8.023, 6.015, -5.628], [8.02, 2.005, -5.708], [6.015, 2.005, -4.253], [6.015, 6.015, -4.253], [2.005, 2.005, -4.253], [2.005, 6.015, -4.253], [6.015, 4.01, -2.835], [6.015, 0.0, -2.835], [2.005, 4.01, -2.835], [2.005, 0.0, -2.835], [0.0, 0.0, -1.418], [0.0, 4.01, -1.418], [4.01, 0.0, -1.418], [4.01, 4.01, -1.418], [0.0, 2.005, 0.0], [0.0, 6.015, 0.0], [4.01, 2.005, 0.0], [4.01, 6.015, 0.0], [2.005, 6.015, 1.418], [2.005, 2.005, 1.418], [6.015, 6.015, 1.418], [6.015, 2.005, 1.418], [2.005, 0.0, 2.835], [2.005, 4.01, 2.835], [6.015, 0.0, 2.835], [6.015, 4.01, 2.835], [4.01, 4.01, 4.253], [4.01, 0.0, 4.253], [8.019, 4.01, 4.253], [8.019, 0.0, 4.253], [4.012, 6.014, 5.666], [4.014, 2.005, 5.642], [8.022, 6.014, 5.672], [8.024, 2.005, 5.656], [5.998, 2.003, 7.066], [2.031, 2.001, 7.065], [6.021, 6.017, 7.102], [2.005, 6.017, 7.101], [2.005, 0.015, 8.536], [6.024, 3.994, 8.533], [6.029, 0.016, 8.534], [2.006, 3.993, 8.53], [8.028, 2.01, 9.896], [0.007, 7.221, 10.048], [0.006, 4.815, 10.021], [4.013, 4.004, 10.097], [4.017, 0.04, 10.092], [1.997, 2.02, 12.144], [6.045, 2.029, 12.153], [2.067, 6.049, 12.23], [5.973, 6.031, 12.228], [0.001, 8.003, 13.002], [0.014, 4.113, 12.985], [4.012, 4.033, 13.004], [4.023, 0.071, 12.993], [1.778, 2.088, 14.583], [6.26, 2.14, 14.589], [2.242, 6.154, 14.653], [5.798, 6.095, 14.651], [4.02, 2.35, 15.748], [0.009, 6.364, 15.83], [1.439, 4.135, 15.93], [5.454, 8.157, 15.942], [2.685, 8.152, 16.016], [6.698, 4.126, 16.003], [0.018, 0.985, 16.066], [4.024, 5.0, 16.104], [4.067, 2.79, 18.189], [0.066, 6.731, 18.265], [1.378, 3.804, 18.34], [5.403, 7.82, 18.353], [0.082, 1.496, 18.488], [4.089, 5.544, 18.51], [2.565, 7.806, 18.438], [6.57, 3.802, 18.43], [5.962, 1.745, 19.828], [1.962, 5.742, 19.843], [2.261, 1.847, 19.81], [6.252, 5.855, 19.842], [0.066, 3.755, 21.102], [4.076, 7.771, 21.121], [0.152, 7.881, 21.101], [4.152, 3.875, 21.09], [6.032, 1.735, 22.326], [2.014, 5.762, 22.327], [2.218, 1.883, 22.318], [6.221, 5.894, 22.333], [2.778, 3.798, 23.904], [6.892, 7.79, 23.886], [0.136, 2.164, 23.768], [4.133, 6.159, 23.755], [4.161, 1.01, 23.933], [0.144, 5.028, 23.924], [1.744, 7.812, 23.786], [5.741, 3.8, 23.735]]}}, {"contact_face": "(001)", "contact_strains_percent": [6.9, 6.9], "area_angstrom2": 80.4, "formula": "As44Ga88Y15", "electron_barrier_eV": 0.13, "hole_barrier_eV": 1.09, "interface_energy_J_per_m2": 0.33, "rough_electron_barriers_at_the_semiconductors_upper_and_lower_faces_from_the_field_in_its_middle_eV": [0.22, 0.05], "k_mesh": [4, 4, 1], "largest_force_eV_per_angstrom": 0.043, "relaxation_settled": true, "thickest_mixed_layer_angstrom": 0.0, "contact_atoms": 63, "contact_atoms_over_3.6_angstrom_from_the_semiconductors": 46, "structure_from_the_learned_potential": {"lattice_angstrom": [[4.01, 8.019, 0.0], [-8.019, 4.01, 0.0], [-1.666, -0.565, 40.063]], "species": ["Ga", "Ga", "Ga", "Ga", "Ga", "Ga", "Ga", "Ga", "Ga", "Y", "Ga", "Ga", "Ga", "Y", "Y", "Y", "Y", "Y", "As", "As", "As", "As", "As", "Ga", "Ga", "Ga", "Ga", "Ga", "As", "As", "As", "As", "As", "Ga", "Ga", "Ga", "Ga", "Ga", "As", "As", "As", "As", "As", "Ga", "Ga", "Ga", "Ga", "Ga", "As", "As", "As", "As", "As", "Ga", "Ga", "Ga", "Ga", "Ga", "As", "As", "As", "As", "As", "Ga", "Ga", "Ga", "Ga", "Ga", "As", "As", "As", "As", "As", "Ga", "Ga", "Ga", "Ga", "Ga", "As", "As", "As", "As", "As", "Ga", "Ga", "Ga", "Ga", "Ga", "As", "As", "As", "As", "As", "Ga", "Ga", "Ga", "Ga", "Ga", "As", "Ga", "As", "As", "As", "Y", "Y", "Y", "Y", "Y", "Ga", "Ga", "Ga", "Ga", "Ga", "Ga", "Ga", "Ga", "Ga", "Ga", "Ga", "Ga", "Ga", "Ga", "Ga", "Ga", "Ga", "Ga", "Ga", "Ga", "Ga", "Ga", "Ga", "Y", "Y", "Y", "Y", "Ga", "Ga", "Ga", "Ga", "Ga", "Ga", "Ga", "Ga", "Ga", "Ga", "Ga", "Ga"], "cartesian_positions_angstrom": [[-6.467, 4.852, -16.86], [-2.071, 3.728, -16.709], [-1.509, 0.661, -16.05], [-4.019, 10.31, -15.734], [1.366, 5.976, -15.16], [-2.624, 7.972, -15.509], [0.006, 8.295, -15.015], [-1.177, 5.636, -14.835], [-6.942, 4.149, -14.505], [-4.196, 5.388, -14.85], [-1.035, 10.45, -14.09], [-2.592, 2.608, -14.532], [-4.926, 8.31, -14.121], [0.36, 2.924, -14.725], [2.252, 8.031, -12.895], [-1.946, 7.96, -12.596], [-6.044, 4.024, -11.834], [-2.015, 4.023, -12.062], [0.025, 6.029, -11.57], [-4.029, 9.907, -11.615], [-3.965, 6.074, -11.607], [-0.031, 2.053, -11.552], [-0.013, 9.915, -11.462], [2.011, 5.956, -10.077], [-6.005, 6.242, -9.994], [-1.909, 6.099, -9.926], [-2.06, 9.898, -9.869], [-1.981, 1.896, -9.891], [-6.018, 4.056, -8.617], [-2.004, 4.009, -8.572], [1.999, 4.086, -8.5], [2.033, 7.922, -8.544], [-2.025, 7.987, -8.419], [-4.02, 4.01, -7.15], [-0.019, 4.003, -7.097], [-8.002, 4.015, -7.119], [-4.047, 8.014, -7.03], [0.049, 8.017, -7.071], [-4.006, 2.021, -5.704], [-4.018, 5.984, -5.688], [-4.003, 10.041, -5.683], [0.001, 1.998, -5.698], [-0.002, 6.005, -5.685], [2.005, 6.015, -4.253], [-2.005, 2.005, -4.253], [-2.005, 6.015, -4.253], [-2.005, 10.024, -4.253], [-6.015, 6.015, -4.253], [2.005, 8.019, -2.835], [-2.005, 4.01, -2.835], [-2.005, 8.019, -2.835], [-6.015, 4.01, -2.835], [2.005, 4.01, -2.835], [-4.01, 8.019, -1.418], [4.01, 8.019, -1.418], [0.0, 4.01, -1.418], [0.0, 8.019, -1.418], [-4.01, 4.01, -1.418], [-4.01, 10.024, 0.0], [0.0, 2.005, 0.0], [0.0, 6.015, 0.0], [-4.01, 2.005, 0.0], [-4.01, 6.015, 0.0], [-2.005, 6.015, 1.418], [-2.005, 10.024, 1.418], [-6.015, 6.015, 1.418], [2.005, 6.015, 1.418], [-2.005, 2.005, 1.418], [-2.005, 8.019, 2.835], [-6.015, 4.01, 2.835], [2.005, 4.01, 2.835], [2.005, 8.019, 2.835], [-2.005, 4.01, 2.835], [0.0, 4.01, 4.253], [0.0, 8.019, 4.253], [-4.01, 4.01, 4.253], [-4.01, 8.019, 4.253], [0.0, 0.0, 4.253], [0.02, 6.013, 5.692], [-4.029, 2.006, 5.693], [-4.009, 6.015, 5.68], [-4.01, 10.021, 5.69], [-0.006, 2.006, 5.679], [-1.997, 6.016, 7.073], [-2.015, 2.007, 7.078], [-6.019, 6.02, 7.078], [-2.021, 10.026, 7.118], [2.021, 6.016, 7.118], [-1.998, 4.014, 8.513], [-2.032, 7.993, 8.537], [2.035, 8.044, 8.53], [-6.056, 4.037, 8.527], [-5.988, 7.999, 8.548], [-4.025, 4.047, 9.882], [0.009, 7.948, 9.893], [0.001, 4.027, 9.928], [-4.0, 8.002, 10.011], [-0.008, 0.058, 10.01], [-0.023, 10.027, 11.442], [-4.041, 10.061, 11.409], [-4.001, 5.937, 11.555], [0.019, 6.022, 11.564], [-0.019, 2.064, 11.556], [-5.978, 8.041, 12.537], [-1.995, 7.919, 12.583], [-6.039, 4.107, 12.632], [-2.016, 3.95, 12.628], [1.968, 8.068, 12.711], [-3.836, 9.973, 13.822], [-0.29, 10.068, 14.123], [-6.203, 6.119, 14.913], [0.044, 4.147, 14.83], [-0.108, 7.787, 15.138], [-4.198, 4.394, 15.171], [-3.997, 7.667, 14.949], [1.897, 6.108, 15.194], [-1.694, 2.041, 15.037], [-1.991, 5.923, 14.991], [0.043, 0.096, 15.179], [-0.385, 5.742, 17.136], [-2.219, 11.785, 17.101], [2.141, 9.507, 17.453], [-4.073, 7.797, 17.376], [-4.993, 10.762, 17.442], [-2.989, 4.831, 17.371], [-0.534, 9.613, 16.978], [-6.82, 7.348, 17.065], [-0.966, 3.513, 18.586], [-2.811, 9.608, 18.572], [0.651, 7.657, 18.524], [-5.227, 5.696, 18.475], [-2.194, 6.686, 19.764], [-4.026, 12.613, 19.91], [-6.24, 8.545, 19.724], [0.087, 10.842, 19.876], [-0.988, 3.766, 20.994], [-2.671, 9.606, 21.054], [0.585, 7.823, 21.036], [-5.136, 5.762, 20.91], [-1.595, 7.678, 22.559], [-6.996, 6.735, 22.677], [-5.226, 10.442, 21.795], [-2.798, 5.28, 22.329], [1.996, 9.738, 22.143], [-4.394, 7.91, 22.141], [0.313, 5.454, 22.402], [-1.868, 11.708, 22.212]]}, "structure_relaxed_in_r2scan": {"lattice_angstrom": [[4.01, 8.019, 0.0], [-8.019, 4.01, 0.0], [-1.497, -0.611, 40.072]], "species": ["Ga", "Ga", "Ga", "Ga", "Ga", "Ga", "Ga", "Ga", "Ga", "Y", "Ga", "Ga", "Ga", "Y", "Y", "Y", "Y", "Y", "As", "As", "As", "As", "As", "Ga", "Ga", "Ga", "Ga", "Ga", "As", "As", "As", "As", "As", "Ga", "Ga", "Ga", "Ga", "Ga", "As", "As", "As", "As", "As", "Ga", "Ga", "Ga", "Ga", "Ga", "As", "As", "As", "As", "As", "Ga", "Ga", "Ga", "Ga", "Ga", "As", "As", "As", "As", "As", "Ga", "Ga", "Ga", "Ga", "Ga", "As", "As", "As", "As", "As", "Ga", "Ga", "Ga", "Ga", "Ga", "As", "As", "As", "As", "As", "Ga", "Ga", "Ga", "Ga", "Ga", "As", "As", "As", "As", "As", "Ga", "Ga", "Ga", "Ga", "Ga", "As", "Ga", "As", "As", "As", "Y", "Y", "Y", "Y", "Y", "Ga", "Ga", "Ga", "Ga", "Ga", "Ga", "Ga", "Ga", "Ga", "Ga", "Ga", "Ga", "Ga", "Ga", "Ga", "Ga", "Ga", "Ga", "Ga", "Ga", "Ga", "Ga", "Ga", "Y", "Y", "Y", "Y", "Ga", "Ga", "Ga", "Ga", "Ga", "Ga", "Ga", "Ga", "Ga", "Ga", "Ga", "Ga"], "cartesian_positions_angstrom": [[-6.534, 5.114, -16.87], [-2.209, 3.824, -16.63], [-1.455, 0.68, -15.996], [-3.973, 10.341, -15.677], [1.38, 6.017, -15.129], [-2.671, 8.07, -15.44], [0.039, 8.335, -15.107], [-1.229, 5.736, -14.831], [-7.015, 4.322, -14.525], [-4.248, 5.401, -14.81], [-1.423, 10.359, -14.275], [-2.815, 2.6, -14.424], [-4.998, 8.292, -14.033], [0.238, 3.051, -14.766], [2.26, 8.059, -12.901], [-1.916, 7.969, -12.558], [-5.974, 3.922, -11.896], [-1.982, 4.046, -12.042], [0.052, 6.024, -11.523], [-4.022, 9.885, -11.602], [-3.958, 6.065, -11.557], [-0.016, 2.028, -11.516], [0.084, 9.902, -11.45], [2.041, 5.949, -10.058], [-5.995, 6.215, -10.014], [-1.909, 6.086, -9.894], [-1.997, 9.898, -9.848], [-1.959, 1.867, -9.874], [-6.006, 4.055, -8.602], [-1.979, 3.99, -8.548], [2.014, 4.06, -8.491], [2.051, 7.908, -8.503], [-2.009, 7.984, -8.397], [-4.007, 4.008, -7.154], [-0.004, 3.997, -7.095], [-7.984, 4.004, -7.11], [-4.037, 8.007, -7.033], [0.062, 8.005, -7.062], [-4.004, 2.018, -5.689], [-4.014, 5.982, -5.672], [-3.999, 10.033, -5.664], [0.005, 1.994, -5.678], [0.003, 5.997, -5.665], [2.005, 6.015, -4.253], [-2.005, 2.005, -4.253], [-2.005, 6.015, -4.253], [-2.005, 10.024, -4.253], [-6.015, 6.015, -4.253], [2.005, 8.019, -2.835], [-2.005, 4.01, -2.835], [-2.005, 8.019, -2.835], [-6.015, 4.01, -2.835], [2.005, 4.01, -2.835], [-4.01, 8.019, -1.418], [4.01, 8.019, -1.418], [0.0, 4.01, -1.418], [0.0, 8.019, -1.418], [-4.01, 4.01, -1.418], [-4.01, 10.024, 0.0], [0.0, 2.005, 0.0], [0.0, 6.015, 0.0], [-4.01, 2.005, 0.0], [-4.01, 6.015, 0.0], [-2.005, 6.015, 1.418], [-2.005, 10.024, 1.418], [-6.015, 6.015, 1.418], [2.005, 6.015, 1.418], [-2.005, 2.005, 1.418], [-2.005, 8.019, 2.835], [-6.015, 4.01, 2.835], [2.005, 4.01, 2.835], [2.005, 8.019, 2.835], [-2.005, 4.01, 2.835], [0.0, 4.01, 4.253], [0.0, 8.019, 4.253], [-4.01, 4.01, 4.253], [-4.01, 8.019, 4.253], [0.0, 0.0, 4.253], [0.011, 6.013, 5.67], [-4.032, 2.005, 5.673], [-4.014, 6.016, 5.662], [-4.015, 10.02, 5.674], [-0.012, 2.004, 5.66], [-2.002, 6.018, 7.066], [-2.022, 1.996, 7.073], [-6.026, 6.012, 7.07], [-2.022, 10.019, 7.11], [2.008, 6.01, 7.108], [-2.012, 4.011, 8.477], [-2.036, 7.991, 8.513], [2.014, 8.031, 8.506], [-6.065, 4.028, 8.492], [-6.015, 7.993, 8.512], [-4.038, 4.046, 9.856], [-0.006, 7.928, 9.89], [-0.023, 4.002, 9.903], [-4.028, 8.019, 9.978], [-0.025, 0.015, 9.987], [-0.061, 10.03, 11.394], [-4.059, 10.04, 11.41], [-4.042, 5.926, 11.49], [-0.013, 5.989, 11.52], [-0.058, 2.04, 11.496], [-6.034, 8.005, 12.546], [-2.069, 7.879, 12.56], [-6.081, 4.079, 12.615], [-2.033, 3.934, 12.625], [1.884, 8.039, 12.691], [-3.87, 9.954, 13.832], [-0.303, 10.028, 14.07], [-6.251, 6.094, 14.89], [-0.026, 4.141, 14.823], [-0.263, 7.779, 15.113], [-4.268, 4.321, 15.2], [-4.063, 7.638, 14.938], [1.834, 6.167, 15.235], [-1.764, 2.018, 15.048], [-2.106, 5.885, 14.955], [-0.059, 0.083, 15.171], [-0.32, 5.842, 17.05], [-2.204, 11.876, 17.108], [1.983, 9.738, 17.503], [-4.12, 7.854, 17.367], [-4.899, 10.812, 17.428], [-2.94, 4.823, 17.343], [-0.591, 9.505, 17.012], [-6.78, 7.276, 17.112], [-0.864, 3.643, 18.598], [-2.761, 9.607, 18.546], [0.88, 7.607, 18.597], [-5.084, 5.693, 18.537], [-2.117, 6.653, 19.722], [-4.027, 12.688, 19.993], [-6.086, 8.564, 19.821], [0.119, 10.861, 19.955], [-0.936, 3.8, 21.005], [-2.777, 9.634, 20.998], [0.699, 7.798, 21.072], [-5.022, 5.721, 20.939], [-1.526, 7.799, 22.481], [-6.902, 6.817, 22.604], [-5.136, 10.507, 21.934], [-2.69, 5.337, 22.336], [1.99, 9.805, 22.174], [-4.315, 7.853, 22.199], [0.368, 5.46, 22.443], [-1.844, 11.678, 22.251]]}}, {"contact_face": "(110)", "contact_strains_percent": [6.8, -4.4], "area_angstrom2": 64.3, "formula": "As32Ga71Y11", "electron_barrier_eV": 0.15, "hole_barrier_eV": 1.08, "interface_energy_J_per_m2": 0.3, "rough_electron_barriers_at_the_semiconductors_upper_and_lower_faces_from_the_field_in_its_middle_eV": [0.32, -0.02], "k_mesh": [4, 4, 1], "largest_force_eV_per_angstrom": 0.051, "relaxation_settled": true, "thickest_mixed_layer_angstrom": 0.0, "contact_atoms": 50, "contact_atoms_over_3.6_angstrom_from_the_semiconductors": 35, "structure_from_the_learned_potential": {"lattice_angstrom": [[8.019, 0.0, 0.0], [0.0, 8.019, 0.0], [1.479, -3.779, 38.153]], "species": ["Ga", "Ga", "Ga", "Ga", "Ga", "Ga", "Ga", "Ga", "Y", "Y", "Ga", "Ga", "Ga", "Ga", "Y", "Y", "Ga", "Ga", "Ga", "Ga", "As", "As", "As", "As", "Ga", "Ga", "Ga", "Ga", "As", "As", "As", "As", "Ga", "Ga", "Ga", "Ga", "As", "As", "As", "As", "Ga", "Ga", "Ga", "Ga", "As", "As", "As", "As", "Ga", "Ga", "Ga", "Ga", "As", "As", "As", "As", "Ga", "Ga", "Ga", "Ga", "As", "As", "As", "As", "Ga", "Ga", "Ga", "Ga", "As", "As", "As", "As", "Ga", "Ga", "Ga", "Ga", "As", "As", "As", "As", "Y", "Y", "Y", "Ga", "Ga", "Ga", "Ga", "Ga", "Ga", "Ga", "Ga", "Ga", "Ga", "Ga", "Y", "Ga", "Ga", "Ga", "Ga", "Y", "Ga", "Ga", "Ga", "Ga", "Ga", "Ga", "Ga", "Ga", "Y", "Ga", "Ga", "Ga", "Ga", "Y"], "cartesian_positions_angstrom": [[7.056, 3.968, -15.428], [5.319, 5.74, -14.5], [5.299, 2.014, -14.438], [2.817, 5.774, -14.437], [2.792, 1.991, -14.439], [1.288, 7.893, -14.026], [6.77, 7.892, -13.92], [0.897, 3.883, -13.732], [4.027, 7.85, -12.451], [3.978, 3.862, -12.368], [6.567, 5.637, -12.338], [6.602, 2.168, -12.339], [1.462, 5.911, -12.246], [1.475, 1.867, -12.23], [7.892, 7.916, -10.786], [0.078, 3.922, -10.541], [5.379, 6.015, -10.107], [5.379, 1.946, -10.103], [2.721, 5.96, -10.056], [2.732, 2.016, -10.047], [2.059, 8.006, -8.677], [5.932, 3.995, -8.614], [5.934, 8.005, -8.593], [2.113, 4.001, -8.54], [8.022, 0.012, -7.15], [8.0, 4.024, -7.112], [3.976, -0.015, -7.088], [4.044, 3.997, -7.02], [4.009, 6.016, -5.676], [4.009, 1.978, -5.677], [8.021, 6.033, -5.722], [8.022, 2.007, -5.724], [6.015, 2.005, -4.253], [6.015, 6.015, -4.253], [2.005, 2.005, -4.253], [2.005, 6.015, -4.253], [6.015, 4.01, -2.835], [6.015, 0.0, -2.835], [2.005, 4.01, -2.835], [2.005, 0.0, -2.835], [0.0, 0.0, -1.418], [0.0, 4.01, -1.418], [4.01, 0.0, -1.418], [4.01, 4.01, -1.418], [0.0, 2.005, 0.0], [0.0, 6.015, 0.0], [4.01, 2.005, 0.0], [4.01, 6.015, 0.0], [2.005, 6.015, 1.418], [2.005, 2.005, 1.418], [6.015, 6.015, 1.418], [6.015, 2.005, 1.418], [2.005, 0.0, 2.835], [2.005, 4.01, 2.835], [6.015, 0.0, 2.835], [6.015, 4.01, 2.835], [4.01, 4.01, 4.253], [4.01, 0.0, 4.253], [8.019, 4.01, 4.253], [8.019, 0.0, 4.253], [3.981, 6.02, 5.677], [3.988, 1.997, 5.7], [8.04, 6.02, 5.683], [8.045, 1.998, 5.682], [6.005, 6.072, 7.024], [6.029, 1.943, 7.045], [2.006, 6.034, 7.141], [1.994, 1.987, 7.159], [5.997, 4.016, 8.358], [6.046, 8.006, 8.522], [1.943, 4.02, 8.592], [2.017, 8.01, 8.625], [4.09, 4.005, 9.825], [7.829, 4.18, 9.917], [4.066, 0.022, 9.975], [-0.004, 7.93, 10.027], [7.766, 2.068, 11.341], [4.179, 2.076, 11.446], [4.287, 5.959, 11.402], [7.984, 5.97, 11.62], [2.023, 4.036, 12.252], [6.033, 4.043, 13.042], [6.047, 0.009, 13.037], [3.076, 1.183, 13.52], [3.15, 6.605, 13.494], [0.644, 1.857, 13.594], [0.947, 7.463, 14.396], [3.182, 4.312, 15.086], [7.113, 6.067, 15.283], [4.523, 2.132, 15.288], [0.549, 3.999, 15.176], [4.7, 6.4, 15.455], [6.947, 1.808, 15.39], [2.763, -0.004, 16.306], [5.766, 4.114, 17.339], [0.454, 1.984, 17.36], [0.513, 6.638, 17.35], [3.046, 2.318, 17.462], [2.894, 5.481, 17.445], [5.753, 0.143, 17.603], [0.62, 4.222, 18.777], [4.421, 6.003, 19.451], [4.487, 2.223, 19.563], [0.394, 0.116, 19.668], [2.957, 0.105, 19.578], [6.921, 6.009, 19.538], [7.004, 2.247, 19.614], [2.756, 4.07, 20.132], [5.576, 0.067, 21.567], [0.325, 5.738, 21.646], [0.464, 2.846, 21.659], [2.869, 6.273, 21.629], [2.847, 1.798, 21.68], [5.594, 4.122, 21.746]]}, "structure_relaxed_in_r2scan": {"lattice_angstrom": [[8.019, 0.0, 0.0], [0.0, 8.019, 0.0], [1.606, -3.764, 38.287]], "species": ["Ga", "Ga", "Ga", "Ga", "Ga", "Ga", "Ga", "Ga", "Y", "Y", "Ga", "Ga", "Ga", "Ga", "Y", "Y", "Ga", "Ga", "Ga", "Ga", "As", "As", "As", "As", "Ga", "Ga", "Ga", "Ga", "As", "As", "As", "As", "Ga", "Ga", "Ga", "Ga", "As", "As", "As", "As", "Ga", "Ga", "Ga", "Ga", "As", "As", "As", "As", "Ga", "Ga", "Ga", "Ga", "As", "As", "As", "As", "Ga", "Ga", "Ga", "Ga", "As", "As", "As", "As", "Ga", "Ga", "Ga", "Ga", "As", "As", "As", "As", "Ga", "Ga", "Ga", "Ga", "As", "As", "As", "As", "Y", "Y", "Y", "Ga", "Ga", "Ga", "Ga", "Ga", "Ga", "Ga", "Ga", "Ga", "Ga", "Ga", "Y", "Ga", "Ga", "Ga", "Ga", "Y", "Ga", "Ga", "Ga", "Ga", "Ga", "Ga", "Ga", "Ga", "Y", "Ga", "Ga", "Ga", "Ga", "Y"], "cartesian_positions_angstrom": [[7.081, 3.952, -15.425], [5.308, 5.74, -14.527], [5.285, 2.032, -14.464], [2.795, 5.762, -14.505], [2.77, 1.977, -14.496], [1.288, 7.88, -13.964], [6.765, 7.896, -14.014], [0.935, 3.869, -13.743], [4.044, 7.848, -12.474], [3.986, 3.858, -12.402], [6.508, 5.672, -12.324], [6.527, 2.068, -12.307], [1.51, 5.873, -12.256], [1.508, 1.866, -12.23], [7.912, 7.878, -10.901], [0.05, 3.91, -10.574], [5.367, 6.0, -10.076], [5.357, 1.98, -10.07], [2.713, 5.949, -10.048], [2.741, 2.008, -10.049], [2.062, 8.004, -8.662], [5.97, 4.008, -8.552], [5.968, 8.014, -8.594], [2.066, 3.999, -8.519], [8.035, 0.028, -7.156], [8.017, 4.045, -7.079], [3.995, -0.026, -7.104], [4.029, 3.988, -7.042], [4.011, 6.009, -5.668], [4.01, 1.973, -5.67], [8.022, 6.055, -5.687], [8.022, 2.015, -5.691], [6.015, 2.005, -4.253], [6.015, 6.015, -4.253], [2.005, 2.005, -4.253], [2.005, 6.015, -4.253], [6.015, 4.01, -2.835], [6.015, 0.0, -2.835], [2.005, 4.01, -2.835], [2.005, 0.0, -2.835], [0.0, 0.0, -1.418], [0.0, 4.01, -1.418], [4.01, 0.0, -1.418], [4.01, 4.01, -1.418], [0.0, 2.005, 0.0], [0.0, 6.015, 0.0], [4.01, 2.005, 0.0], [4.01, 6.015, 0.0], [2.005, 6.015, 1.418], [2.005, 2.005, 1.418], [6.015, 6.015, 1.418], [6.015, 2.005, 1.418], [2.005, 0.0, 2.835], [2.005, 4.01, 2.835], [6.015, 0.0, 2.835], [6.015, 4.01, 2.835], [4.01, 4.01, 4.253], [4.01, 0.0, 4.253], [8.019, 4.01, 4.253], [8.019, 0.0, 4.253], [3.979, 6.022, 5.66], [3.98, 1.998, 5.677], [8.024, 6.024, 5.665], [8.03, 1.997, 5.664], [5.994, 6.058, 7.039], [6.012, 1.956, 7.049], [1.993, 6.041, 7.122], [1.981, 1.995, 7.142], [5.964, 4.011, 8.367], [6.032, 8.011, 8.514], [1.905, 4.031, 8.53], [2.006, 8.018, 8.593], [4.009, 4.017, 9.805], [7.828, 4.168, 9.902], [4.049, 0.031, 9.982], [-0.013, 7.951, 10.02], [7.761, 2.082, 11.302], [4.163, 2.12, 11.409], [4.275, 5.946, 11.368], [7.971, 5.973, 11.553], [1.994, 4.097, 12.39], [6.064, 4.047, 13.05], [6.034, -0.01, 13.069], [3.037, 1.241, 13.465], [3.192, 6.669, 13.478], [0.572, 1.786, 13.573], [0.993, 7.422, 14.394], [3.109, 4.268, 15.251], [7.143, 6.07, 15.287], [4.493, 2.08, 15.304], [0.475, 3.954, 15.059], [4.712, 6.334, 15.418], [6.916, 1.832, 15.442], [2.787, 0.066, 16.261], [5.899, 4.113, 17.376], [0.495, 1.897, 17.375], [0.482, 6.489, 17.382], [3.084, 2.403, 17.472], [3.021, 5.705, 17.482], [5.727, 0.11, 17.675], [0.752, 4.173, 18.75], [4.478, 5.991, 19.534], [4.507, 2.255, 19.569], [0.438, 0.113, 19.534], [2.996, 0.113, 19.762], [7.008, 5.973, 19.625], [7.054, 2.257, 19.653], [2.749, 4.094, 20.311], [5.678, 0.085, 21.635], [0.401, 5.732, 21.754], [0.477, 2.785, 21.739], [2.952, 6.289, 21.718], [2.933, 1.875, 21.74], [5.637, 4.13, 21.872]]}}, {"contact_face": "(111)", "contact_strains_percent": [-4.4, -6.8], "area_angstrom2": 64.3, "formula": "As35Ga72Y11", "electron_barrier_eV": 0.26, "hole_barrier_eV": 0.97, "interface_energy_J_per_m2": 0.29, "k_mesh": [4, 4, 1], "largest_force_eV_per_angstrom": 0.096, "relaxation_settled": true, "thickest_mixed_layer_angstrom": 0.0, "contact_atoms": 51, "contact_atoms_over_3.6_angstrom_from_the_semiconductors": 36, "structure_from_the_learned_potential": {"lattice_angstrom": [[-8.019, 0.0, 0.0], [-4.01, -8.019, 0.0], [1.295, 0.227, 38.788]], "species": ["Ga", "Ga", "Ga", "Ga", "Ga", "Ga", "Y", "Y", "Ga", "Ga", "Ga", "Ga", "Y", "Y", "As", "As", "As", "As", "Ga", "Ga", "Ga", "Ga", "As", "As", "As", "As", "Ga", "Ga", "Ga", "Ga", "As", "As", "As", "As", "Ga", "Ga", "Ga", "Ga", "As", "As", "As", "As", "Ga", "Ga", "Ga", "Ga", "As", "As", "As", "As", "Ga", "Ga", "Ga", "Ga", "As", "As", "As", "As", "Ga", "Ga", "Ga", "Ga", "As", "As", "As", "As", "Ga", "Ga", "Ga", "Ga", "As", "As", "As", "As", "Ga", "Ga", "Ga", "Ga", "As", "Ga", "As", "As", "Y", "Y", "Ga", "Y", "Ga", "Ga", "Ga", "Ga", "Ga", "Ga", "Ga", "Ga", "Ga", "Y", "Ga", "Y", "Ga", "Ga", "Ga", "Ga", "Ga", "Ga", "Ga", "Ga", "Ga", "Ga", "Ga", "Y", "Ga", "Y", "Ga", "Ga", "Ga", "Ga", "Ga", "Ga"], "cartesian_positions_angstrom": [[-5.435, -4.011, -15.921], [-9.544, -7.803, -15.876], [-4.975, -7.929, -15.417], [-8.974, -3.988, -15.429], [-3.21, -4.965, -14.985], [-7.279, -7.068, -14.976], [-3.414, -2.004, -14.855], [-7.177, -1.953, -14.311], [-7.162, -4.936, -13.746], [-11.174, -7.056, -13.746], [-4.907, -4.023, -13.054], [-8.944, -8.065, -13.036], [-9.892, -4.104, -12.428], [-5.868, -7.929, -12.425], [-3.878, -2.018, -11.543], [-8.06, -2.017, -11.497], [-8.065, -6.119, -11.464], [-4.058, -5.926, -11.431], [-6.029, -2.013, -10.106], [-1.927, -2.014, -9.886], [-6.055, -5.935, -9.891], [-10.063, -6.103, -9.895], [-6.009, -0.081, -8.55], [-6.018, -3.939, -8.544], [-6.012, -7.999, -8.516], [-10.016, -4.045, -8.514], [-8.008, -0.012, -7.091], [-4.014, -0.008, -7.091], [-4.015, -4.008, -7.094], [-8.009, -4.001, -7.081], [-4.008, -6.018, -5.695], [-8.018, -6.02, -5.691], [-8.022, -2.005, -5.678], [-4.01, -2.008, -5.684], [-6.015, -2.005, -4.253], [-2.005, -2.005, -4.253], [-6.015, -6.015, -4.253], [-10.024, -6.015, -4.253], [-6.015, 0.0, -2.835], [-2.005, 0.0, -2.835], [-6.015, -4.01, -2.835], [-2.005, -4.01, -2.835], [-4.01, -4.01, -1.418], [-8.019, -4.01, -1.418], [0.0, 0.0, -1.418], [-4.01, 0.0, -1.418], [-4.01, -2.005, 0.0], [-8.019, -2.005, 0.0], [-4.01, -6.015, 0.0], [-8.019, -6.015, 0.0], [-10.024, -6.015, 1.418], [-6.015, -6.015, 1.418], [-6.015, -2.005, 1.418], [-2.005, -2.005, 1.418], [-2.005, -4.01, 2.835], [-6.015, -4.01, 2.835], [-6.015, 0.0, 2.835], [-2.005, 0.0, 2.835], [-8.019, -8.019, 4.253], [-4.01, -8.019, 4.253], [-4.01, -4.01, 4.253], [-8.019, -4.01, 4.253], [-8.019, -6.017, 5.683], [-4.015, -6.015, 5.695], [-4.009, -2.007, 5.686], [-8.023, -2.002, 5.679], [-6.022, -2.003, 7.082], [-2.002, -1.984, 7.089], [-10.02, -6.03, 7.088], [-6.025, -6.021, 7.101], [-9.958, -4.003, 8.505], [-6.041, -4.012, 8.532], [-6.004, -0.014, 8.525], [-2.068, 0.006, 8.56], [-3.973, -3.951, 9.83], [-8.049, -0.026, 9.876], [-8.011, -4.028, 10.022], [-4.039, 0.02, 10.039], [-3.894, -5.969, 11.403], [-8.036, -6.024, 11.507], [-7.958, -1.971, 11.452], [-4.06, -2.075, 11.46], [-6.022, -3.93, 12.656], [-10.036, -8.025, 12.573], [-6.042, -6.842, 12.854], [-10.029, -4.068, 12.698], [-1.996, -1.178, 12.657], [-8.257, -6.054, 14.054], [-3.974, -6.024, 14.093], [-5.939, -1.941, 14.797], [-4.031, -3.73, 15.039], [-3.986, -0.267, 15.197], [-4.002, -8.329, 15.125], [-1.91, -2.177, 14.972], [-7.972, -3.852, 15.1], [-10.136, -6.006, 16.428], [-6.043, -0.924, 17.186], [-6.068, -6.059, 16.356], [-6.374, -3.315, 17.125], [-2.105, -1.122, 17.222], [-3.75, -3.826, 17.584], [-9.04, -3.572, 17.536], [-8.084, -7.671, 17.873], [-12.112, -7.769, 17.834], [-7.975, -1.948, 19.132], [-4.042, -1.911, 19.066], [-8.439, -5.568, 19.039], [-3.807, -5.753, 19.136], [-6.088, -4.808, 19.416], [-6.096, -7.796, 20.166], [-1.962, -2.627, 20.721], [-10.09, -7.826, 20.363], [-10.093, -4.965, 21.082], [-6.039, -2.86, 20.823], [-7.536, -5.557, 21.632], [-4.438, -5.897, 21.712], [-7.943, -1.648, 21.916], [-4.058, -1.609, 21.673]]}, "structure_relaxed_in_r2scan": {"lattice_angstrom": [[-8.019, 0.0, 0.0], [-4.01, -8.019, 0.0], [1.347, 0.307, 38.779]], "species": ["Ga", "Ga", "Ga", "Ga", "Ga", "Ga", "Y", "Y", "Ga", "Ga", "Ga", "Ga", "Y", "Y", "As", "As", "As", "As", "Ga", "Ga", "Ga", "Ga", "As", "As", "As", "As", "Ga", "Ga", "Ga", "Ga", "As", "As", "As", "As", "Ga", "Ga", "Ga", "Ga", "As", "As", "As", "As", "Ga", "Ga", "Ga", "Ga", "As", "As", "As", "As", "Ga", "Ga", "Ga", "Ga", "As", "As", "As", "As", "Ga", "Ga", "Ga", "Ga", "As", "As", "As", "As", "Ga", "Ga", "Ga", "Ga", "As", "As", "As", "As", "Ga", "Ga", "Ga", "Ga", "As", "Ga", "As", "As", "Y", "Y", "Ga", "Y", "Ga", "Ga", "Ga", "Ga", "Ga", "Ga", "Ga", "Ga", "Ga", "Y", "Ga", "Y", "Ga", "Ga", "Ga", "Ga", "Ga", "Ga", "Ga", "Ga", "Ga", "Ga", "Ga", "Y", "Ga", "Y", "Ga", "Ga", "Ga", "Ga", "Ga", "Ga"], "cartesian_positions_angstrom": [[-5.42, -4.104, -15.961], [-9.596, -7.917, -15.875], [-5.022, -7.97, -15.406], [-8.987, -4.099, -15.381], [-3.264, -4.927, -14.876], [-7.344, -7.083, -15.006], [-3.445, -2.027, -14.804], [-7.17, -1.991, -14.348], [-7.178, -4.985, -13.721], [-11.173, -7.081, -13.8], [-4.967, -3.93, -13.098], [-8.97, -8.092, -13.095], [-9.924, -4.098, -12.362], [-5.902, -7.919, -12.433], [-3.825, -1.99, -11.514], [-8.056, -1.999, -11.499], [-8.05, -6.127, -11.418], [-4.089, -5.887, -11.418], [-5.996, -1.992, -10.124], [-1.921, -1.976, -9.878], [-6.055, -5.901, -9.871], [-10.082, -6.093, -9.896], [-6.006, -0.069, -8.536], [-6.005, -3.904, -8.52], [-5.988, -7.972, -8.494], [-10.001, -4.024, -8.51], [-8.0, 0.005, -7.09], [-4.001, 0.002, -7.105], [-3.999, -3.994, -7.105], [-8.003, -3.998, -7.093], [-4.002, -6.002, -5.677], [-8.014, -6.012, -5.677], [-8.022, -1.999, -5.665], [-4.006, -1.997, -5.671], [-6.015, -2.005, -4.253], [-2.005, -2.005, -4.253], [-6.015, -6.015, -4.253], [-10.024, -6.015, -4.253], [-6.015, 0.0, -2.835], [-2.005, 0.0, -2.835], [-6.015, -4.01, -2.835], [-2.005, -4.01, -2.835], [-4.01, -4.01, -1.418], [-8.019, -4.01, -1.418], [0.0, 0.0, -1.418], [-4.01, 0.0, -1.418], [-4.01, -2.005, 0.0], [-8.019, -2.005, 0.0], [-4.01, -6.015, 0.0], [-8.019, -6.015, 0.0], [-10.024, -6.015, 1.418], [-6.015, -6.015, 1.418], [-6.015, -2.005, 1.418], [-2.005, -2.005, 1.418], [-2.005, -4.01, 2.835], [-6.015, -4.01, 2.835], [-6.015, 0.0, 2.835], [-2.005, 0.0, 2.835], [-8.019, -8.019, 4.253], [-4.01, -8.019, 4.253], [-4.01, -4.01, 4.253], [-8.019, -4.01, 4.253], [-8.018, -6.017, 5.668], [-4.015, -6.015, 5.679], [-4.009, -2.002, 5.669], [-8.021, -2.0, 5.661], [-6.021, -1.997, 7.08], [-2.0, -1.979, 7.087], [-10.02, -6.023, 7.09], [-6.024, -6.022, 7.106], [-9.961, -3.991, 8.476], [-6.04, -4.003, 8.499], [-6.017, -0.007, 8.502], [-2.074, 0.004, 8.547], [-3.975, -3.954, 9.818], [-8.053, -0.02, 9.885], [-8.011, -4.024, 9.998], [-4.055, 0.02, 10.033], [-3.881, -5.956, 11.375], [-8.052, -5.998, 11.484], [-7.961, -1.973, 11.423], [-4.076, -2.084, 11.441], [-6.041, -3.904, 12.701], [-10.045, -8.045, 12.618], [-6.05, -6.83, 12.774], [-10.09, -4.088, 12.716], [-2.006, -1.178, 12.652], [-8.227, -6.037, 14.051], [-4.029, -6.082, 14.121], [-5.957, -1.937, 14.825], [-4.065, -3.752, 15.038], [-3.944, -0.273, 15.202], [-4.014, -8.357, 15.235], [-1.966, -2.191, 14.951], [-8.007, -3.812, 15.124], [-10.142, -6.0, 16.404], [-6.039, -0.907, 17.198], [-6.067, -6.024, 16.389], [-6.364, -3.301, 17.167], [-2.072, -1.162, 17.222], [-3.735, -3.819, 17.571], [-9.02, -3.605, 17.609], [-8.048, -7.693, 17.836], [-12.127, -7.772, 17.842], [-7.893, -1.951, 19.135], [-4.068, -1.914, 19.039], [-8.427, -5.626, 19.044], [-3.786, -5.756, 19.125], [-6.087, -4.803, 19.427], [-6.105, -7.795, 20.17], [-1.935, -2.641, 20.744], [-10.078, -7.827, 20.394], [-10.11, -4.981, 21.102], [-6.027, -2.91, 20.943], [-7.602, -5.59, 21.625], [-4.468, -5.907, 21.651], [-7.947, -1.654, 21.958], [-4.024, -1.609, 21.628]]}}], "notes_on_the_results": {"notes": ["at electron barriers under 0.23 eV the Fermi level is inside r²SCAN's own conduction band, whose electrons may hold the barrier up", "in 1 of its 4 cells the two crystals have mixed, so the interface isn't abrupt: the barrier there is that of the mixed layer found, and not of the contact's own crystal and face, and the interface energy includes the heat of that reaction, as far as this thin cell and short search let it go", "the search could add or remove atoms at the chemical potentials given, as if from a reservoir, and the interface energy includes what that gained; had the two crystals been their only source, with pure elements left over, the same cells would give 1.13 J/m², or less if those elements reacted in turn", "the calculated gap is 0.2 to 0.4 eV narrower than the measured one"]}, "run_times": ["structure search with the learned potential PET-MAD, 5 runs (114 to 181 atoms): 435 to 640 s each on 16 vCPUs (AMD EPYC).", "r²SCAN relaxation in our DFT code, 4 runs (114 to 147 atoms): 133 to 542 s each on 16 vCPUs (AMD EPYC, Intel Xeon).", "r²SCAN single point in our DFT code (126 atoms): 1,545 s on 16 vCPUs (Intel Xeon).", "r²SCAN single point in our DFT code (147 atoms): 137 s on 60 vCPUs (AMD EPYC).", "r²SCAN single point in our DFT code, 2 runs (114 to 118 atoms): 137 to 147 s each on 16 vCPUs (AMD EPYC)."]}